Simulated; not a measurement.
{"step": "Al(N(CH3)2)2* → Al(N(CH3)2)* + N(CH3)2*", "face": "CoAl(110)", "about": "Part of a network of reactions for the thermal atomic layer deposition of CoAl on itself. The slab was cut from the crystal at rev-vdW-DF2's lattice (a = 2.839 Å), and is 6.2 Å thick, with its lowest 50% of atoms held and Al and Co outermost. It's the face that NiAl and RhAl have lowest in rev-vdW-DF2, and its surface energy is 5% above that of CoAl's own lowest, (210), at the middle of the film's range of chemical potentials. In rev-vdW-DF2's tests of this slab with Cl, CO and an adatom, a finer k-mesh than the energies' moved an energy of adsorption by up to 0.02 eV (0.8%), a wider cell (where the site was the same) by 0.006 eV (0.3%), and more held layers by 0.04 eV (1.9%), where the percentages are of those energies' mean size. The clean slab has no moment in rev-vdW-DF2, but r²SCAN+rVV10 has a magnetic state that is 41 meV an atom lower, which isn't used.", "method": "Plane-wave PAW DFT in our DFT code. rev-vdW-DF2 made the structures and vibrations, from starts that learned potentials proposed, and r²SCAN+rVV10, optB88-vdW and RPBE are single points on those structures. optB88-vdW is close kin to rev-vdW-DF2, so their agreement shows little, and RPBE has no dispersion, so it binds large fragments too weakly. A star marks what is adsorbed. Each fragment is alone in its cell on a clean face, where a film that grows is crowded and rough. Energies are electronic, with no zero-point energy unless they say so. The slab is Al32Co32, with its lowest 32 atoms held, in a cell of 0.91 nm² by 25 Å, with a dipole correction. Its k-mesh is 2×2 shifted for structures and 3×3 shifted for energies, which are extrapolated from a Gaussian smearing of 0.2 eV. Each energy had a search for lower electronic states. rev-vdW-DF2's also tested for a magnet, and the other methods have spin only where it found one. Wavenumbers are with the slab held still, so by the reduced mass the stretch of a bond to one of its atoms is too low, by up to about half where that atom is much the lighter. Reactants and products are each at their lowest found, and apart, from runs that aren't among those timed here. Atoms count as bonded within 1.22 times the sum of their covalent radii plus 0.1 Å, and hollows of different stacking aren't told apart.", "search": "The learned potential PET-MAD began 18 scans and 40 guesses with the bonds half made, and refined the lowest, which it also tried at 24 other places. Another learned potential climbed from 32 copies of the lowest tops. DFT tried 3 of the lowest paths, and a lower one may exist. Moves between sites and conformers are taken to be faster than the step. One calculator jumped between all these structures, which is the likely cause of any warning on its trajectory's energy.", "known_errors": ["Against 15 barriers of small molecules on Ru, Rh, Ir and NiAl, derived from measurements (three are those of functionals that match molecular beams, one of them RPBE), the mean absolute error was 0.41 eV (46% of the mean size) in rev-vdW-DF2, 0.50 (55%) in r²SCAN+rVV10, 0.35 (39%) in optB88-vdW and 0.16 (18%) in RPBE. On average rev-vdW-DF2 put the 7 from the gas 0.56 eV (77%) too low, the 5 splittings on the surface 0.29 eV (31%) too low and the 3 recombinations 0.28 eV (22%) too high. In rev-vdW-DF2, 29 differences between them of over 0.2 eV (0.87 on average) were 58% off, and 86% had the right sign. So rev-vdW-DF2 missed our pass mark (0.2 eV and 25%, with differences under 50% off and 85% right in sign). RPBE met it. Trends between faces are barely tested. No measured case had a halogen, a precursor or a large ligand, or was on Mo or a silicide.", "In all 26 whole reactions that were checked against tabulated enthalpies (of metal halides, carbonyls and RuO₄), all four methods put the way from the gaseous precursor to the film too far uphill, by a mean 1.6 to 1.9 eV a molecule (47% to 57% of the mean size). Their spread doesn't show this error, and how it's shared among the steps is unknown.", "A random 162 steps were searched again on PET-MAD alone, about three times as hard and from another seed. In rev-vdW-DF2 its top was over 0.1 eV lower (about 14% of a typical barrier) in 24, and that much higher in 11. Only 10 of the lower ones were converged saddles that lead to the products, and those were at most 0.5 eV lower.", "As a test of the program alone, VASP made r²SCAN+rVV10 single points on the same structures for 1099 steps of smaller fragments without spin. Its barriers differed from our DFT code's by a mean 0.004 eV (0.6% of their mean size), and by at most 0.03."], "outcome": "The top is a saddle that was converged on DFT's forces, with a negative curvature along its mode. DFT relaxations from its two sides gave the structures before and after it. Those could stop at 0.05 eV/Å, so either may be a shelf and no true minimum.", "top_above_the_reactants_eV": {"rev-vdW-DF2": 0.61, "r²SCAN+rVV10": 0.44, "optB88-vdW": 0.65, "RPBE": 0.51, "range": "0.21 eV, 38% of their mean size (0.21 eV without RPBE)"}, "reaction_energy_eV": {"rev-vdW-DF2": 0.07, "r²SCAN+rVV10": -0.19, "optB88-vdW": 0.17, "RPBE": -0.06, "range": "0.36 eV, 294% of their mean size (0.36 eV without RPBE)", "signs": "differ"}, "rates": {"about": "By transition-state theory, at kT/h over the highest in free energy of the top and the two sides, with no tunnelling, diffusion or count of equivalent paths. Where two fragments meet, a constant is per site, and is to be multiplied by both coverages. The adsorbate's atoms vibrate harmonically on a rigid slab, with imaginary modes and those under 50 cm⁻¹ raised to that, which understates the entropy of what is loosely bound.", "°C": [200, 300, 400], "forward": {"rev-vdW-DF2_zero_point_change_to_the_top_eV": -0.05, "rev-vdW-DF2_prefactor_over_the_top_at_300_°C_per_s": "2.8e+13", "log10_rate_constant_per_s": {"rev-vdW-DF2": [7.5, 8.6, 9.3], "r²SCAN+rVV10": [9.3, 10.0, 10.6], "optB88-vdW": [7.0, 8.2, 9.0], "RPBE": [8.6, 9.5, 10.1], "range": [2.3, 1.8, 1.6], "range_without_RPBE": [2.3, 1.8, 1.6]}}, "backward": {"rev-vdW-DF2_zero_point_change_to_the_top_eV": -0.02, "rev-vdW-DF2_prefactor_over_the_top_at_300_°C_per_s": "6.7e+12", "log10_rate_constant_per_s": {"rev-vdW-DF2": [7.2, 8.2, 8.9], "r²SCAN+rVV10": [6.3, 7.4, 8.3], "optB88-vdW": [7.9, 8.8, 9.4], "RPBE": [6.9, 8.0, 8.7], "range": [1.6, 1.4, 1.1], "range_without_RPBE": [1.6, 1.4, 1.1]}}}, "in_rev-vdW-DF2": {"apart": {"Al(N(CH3)2)2*": "Al to 2 Al and 2 Co; N to 1 Al (×2)", "Al(N(CH3)2)*": "Al to 2 Al and 2 Co", "N(CH3)2*": "N to 1 Al and 1 Co; H to 1 Co"}, "along_the_path": {"before": {"eV_against_the_top_on_the_structures_mesh": -0.63, "parting_Al1–N6_Å": 1.9, "bonded": "Al to 2 Al and 2 Co; N to 1 Al (×2)"}, "top": {"eV_against_the_top_on_the_structures_mesh": 0.0, "parting_Al1–N6_Å": 2.43, "bonded": "Al to 2 Al and 2 Co; N to 1 Al"}, "after": {"eV_against_the_top_on_the_structures_mesh": -0.47, "parting_Al1–N6_Å": 3.35, "bonded": "Al to 2 Al and 2 Co; H to 1 Co; N to 1 Al and 1 Co"}}, "at_the_top": {"bonds_to_the_slab_Å": {"Al1–Co(s)": [2.39, 2.4], "Al1–Al(s)": [2.58, 2.85], "N6–Al(s)": [2.0]}, "own_bonds_Å": {"Al1–N6": 2.43, "C2–N6": 1.47, "N6–C7": 1.47, "Al1–N15": 1.8, "C11–N15": 1.45, "N15–C16": 1.45}, "bader_charge_e": 0.28, "bader_charges_e": {"Al1": 1.8, "C2": 0.29, "N6": -1.34, "C7": 0.3, "C11": 0.35, "N15": -1.41, "C16": 0.35}, "work_function_eV": {"clean": 5.0, "with_it": 4.2}, "d_band_centre_of_the_bonded_atoms_when_clean_eV": -0.72, "largest_move_of_a_slab_atom_Å": 0.1, "wavenumbers_cm-1": "167i 39 47 59 92 108 126 150 174 177 219 232 239 249 265 277 300 333 380 476 641 883 972 1008 1057 1058 1075 1090 1110 1119 1161 1184 1256 1370 1385 1394 1396 1416 1419 1420 1426 1427 1442 1448 1467 2784 2843 2850 2869 2880 2883 2887 2938 2944 2959 2968 2970", "structure_Å": "Al1 0.00 0.00 1.76; C2 -2.95 1.25 2.60; H3 -3.57 2.11 2.92; H4 -3.58 0.61 1.94; H5 -2.69 0.66 3.50; N6 -1.74 1.69 1.90; C7 -1.04 2.64 2.78; H8 -0.88 2.17 3.78; H9 -0.05 2.91 2.38; H10 -1.62 3.56 2.92; C11 -0.21 -1.39 4.25; H12 -0.96 -1.93 3.65; H13 0.55 -2.13 4.58; H14 -0.71 -1.01 5.16; N15 0.39 -0.31 3.48; C16 1.44 0.38 4.20; H17 2.25 -0.31 4.51; H18 1.06 0.88 5.11; H19 1.90 1.16 3.56; Al(s) -1.53 1.11 0.00; Al(s) 1.81 -1.30 -0.03; Co(s) 0.96 1.03 -0.19; Co(s) -0.68 -1.25 -0.16"}}, "run_times": ["a search for a fragment's poses with the learned potential PET-MAD (83 atoms): 831 s on 16 vCPUs (AMD EPYC).", "a search for a step's saddles with the learned potential PET-MAD (83 atoms): 1,266 s on 16 vCPUs (AMD EPYC).", "rev-vdW-DF2 search for a saddle and its ends in our DFT code, with the learned potential PET-MAD choosing the steps (83 atoms): 1,155 s on 16 vCPUs (AMD EPYC).", "rev-vdW-DF2 relaxation of a slab in our DFT code (64 atoms): 17 s on 16 vCPUs (AMD EPYC).", "rev-vdW-DF2 single point on a slab in our DFT code, with a search for lower electronic states, 3 runs (64 to 83 atoms): 11 to 547 s each on 16 vCPUs (AMD EPYC, Intel Xeon).", "r²SCAN+rVV10 single point on a slab in our DFT code, with a search for lower electronic states, 2 runs (64 to 83 atoms): 66 to 159 s each on 16 vCPUs (AMD EPYC).", "optB88-vdW single point on a slab in our DFT code, with a search for lower electronic states, 2 runs (64 to 83 atoms): 23 to 50 s each on 16 vCPUs (AMD EPYC).", "RPBE single point on a slab in our DFT code, with a search for lower electronic states, 2 runs (64 to 83 atoms): 18 to 32 s each on 16 vCPUs (AMD EPYC).", "searches for saddles and their ends with a learned potential, and not DFT (83 atoms): 17 s on one shared H100.", "rev-vdW-DF2 force constants of an adsorbate by finite differences in our DFT code, 4 runs (83 atoms): 301 to 437 s each on 16 vCPUs (AMD EPYC)."]}